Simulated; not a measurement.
{"formula": "RbPdRu2O8", "space_group": "C2/m", "property": "Mössbauer parameters", "of": {"nucleus": "99Ru"}, "method": {"name": "r²SCAN", "program": "dft", "known_error": "In our tests its isomer shifts missed 11 measured ones by 0.06 mm/s on average, of a range of 1.9."}, "notes": ["The parameters are for atoms at rest. Velocities are for the γ ray of 89.4 keV. The coupling is eQVzz, for the excited level's tabulated quadrupole moment Q of +231 mb (Stone, IAEA, INDC(NDS)-0833, 2021).", "The hyperfine field rests on the calculated magnetic order, leaves out its orbital and dipolar parts, which can be as large, and isn't given as a value. In our tests on two oxides, with parallel spins, it was 0.9 and 2.9 times the measured one.", "The isomer shift is against Ru metal, from the density at the nucleus by a straight line that is fitted to the measured shifts of 11 sites. Four of those are complex ions, which we calculated in salts of our own choice. We haven't compared this nucleus's calculated couplings with measured ones.", "The gradients are those of the magnetic state, whose order, uneven filling of the orbitals or slight distortion can give a site a gradient or an asymmetry that the structure's symmetry forbids.", "The gradient at Ru depends on how its open d shell is filled, which spin–orbit coupling, left out here, can change. In our tests on four salts of Fe with nearly degenerate d orbitals, the splittings were mostly 1.6 to 3 times too large.", "The remaining notes are on the crystal's structure and ground state.", "r²SCAN can choose the wrong magnetic order, or give one to a crystal that really has none."], "caution": "The crystal's structure or ground state is in some doubt; see the notes after the results.", "values": {"sites": {"Ru": {"isomer_shift_mm_per_s": 0.46, "quadrupole_coupling_mm_per_s": 0.42, "Vzz_1e21_V_per_m2": 5.47, "asymmetry": 0.51, "Vzz_axis": "at 21° to its shortest bond (to O)", "contact_hyperfine_field_T": null}}}, "structure": {"cell": {"a": 8.166, "b": 5.922, "c": 8.052, "beta": 101.93}, "sites": [["Rb", "2a", 0, 0, 0], ["Pd", "2c", 0, 0, 0.5], ["Ru", "4i", 0.407, 0, 0.7093], ["O", "4i", 0.2481, 0, 0.5183], ["O", "4i", 0.3209, 0, 0.8876], ["O", "8j", 0.0222, 0.2527, 0.693]], "relaxed_in": "r²SCAN", "starting_structure": "a calculated one from the Alexandria database"}, "ground_state": {"method": "r²SCAN", "program": "dft", "energy_above_hull_meV_per_atom": 88, "magnetic_order": "antiferromagnetic"}, "notes_on_the_results": {"notes": ["At Ru the calculation gives a contact hyperfine field of size 22.6 T.", "By Löwdin's projections, Ru's d orbitals hold 5.97 electrons, and dxy + dx²−y² − (dxz + dyz)/2 − dz² is +0.18, with z along the axis of Vzz. These counts move charge from anions to cations, so they compare only between sites with like neighbours, and to about 0.03 electron. A positive imbalance makes Vzz more positive, but uneven p orbitals, which aren't counted, often outweigh it.", "The remaining notes are on the crystal's structure and ground state.", "Without a U, the gap in r²SCAN of a compound with moments on an open d shell can be several times too narrow.", "The ground state leaves out spin–orbit coupling, which is strong on Ru, and can change or remove the moments, and with them the order and any gap."]}, "run_times": {"this_property": ["r²SCAN single point with electric field gradients (24 atoms, 120 k-points, spin-polarised): 25 s on 16 vCPUs (AMD EPYC).", "r²SCAN single point (24 atoms, 120 k-points, spin-polarised): 29 s on 16 vCPUs (AMD EPYC).", "Together these used 14 vCPU-minutes."]}}